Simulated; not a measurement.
{"formula": "PaNF", "space_group": "R-3m", "property": "band gap", "method": {"name": "HSE06, without phonons or spin–orbit coupling", "program": "dft", "known_error": "We have no test on such magnets, and in our tests on four magnetic dioxides of actinides HSE06 missed the measured gap by 0.3 eV on average."}, "notes": ["HSE06's band edges were sought on its k-mesh, at points where the ground state's bands lie at or near their edges, and where its own levels pointed to a narrower gap. So a place that symmetry doesn't fix is usually taken from those bands, and is only rough.", "HSE06 with spin–orbit coupling isn't set up here for magnets.", "Spin–orbit coupling, which is left out, splits a partly filled f shell, and may change this gap markedly.", "Coordinates of k are in the reciprocal axes of the conventional cell.", "The remaining notes are on the crystal's structure and ground state.", "Few compounds of Pa have been made, so a missing competing phase is likelier than usual.", "A partly filled 5f shell has several states in r²SCAN, and a calculation can end in one that is up to 0.1 eV per atom above the lowest, with another gap and another ranking of the magnetic orders.", "r²SCAN puts the filled 5f levels of protactinium too high and the empty ones too low, so the real gap may be much wider than r²SCAN's, as it was by 1.5 to 2 eV in our tests of three dioxides.", "The ground state's two gaps alone don't show whether spin–orbit coupling has inverted the bands.", "r²SCAN can choose the wrong magnetic order, or give one to a crystal that really has none."], "caution": "The crystal's structure or ground state is in some doubt; see the notes after the results.", "structure": {"cell": {"a": 3.889, "c": 19.961}, "sites": [["Pa", "6c", 0, 0, 0.2361], ["N", "6c", 0, 0, 0.123], ["F", "6c", 0, 0, 0.3653]], "relaxed_in": "r²SCAN", "starting_structure": "a calculated one from the Open Quantum Materials Database"}, "values": {"band_gap_eV": 0.65, "gap_type": "direct", "valence_top_at": "near k = (0.33, 0.33, 0)", "conduction_bottom_at": "near k = (0.33, 0.33, 0)", "least_direct_gap_eV": 0.65, "band_gap_with_spin_orbit_eV": null, "sizes_of_the_largest_moments_within_atomic_spheres_μB": {"Pa": 0.66}}, "ground_state": {"method": "r²SCAN", "program": "dft", "energy_above_hull_meV_per_atom": 4, "band_gap_eV": 0.46, "band_gap_with_spin_orbit_eV": 0.27, "magnetic_order": "antiferromagnetic"}, "notes_on_the_results": {"notes": ["The remaining notes are on the crystal's structure and ground state.", "The ground state's moments on protactinium are the spins alone, without the orbital moments that spin–orbit coupling brings. The real moments on protactinium, and their order, may be quite different, or they may vanish."]}, "run_times": {"this_property": ["HSE06 single point with band energies, 2 runs (6 atoms, 108 k-points, bands at 6 k-points, spin-polarised): 72 s to 3.3 min each on 16 vCPUs (Intel Xeon).", "PBEsol+U single point, 2 runs (6 atoms, 32 k-points, spin-polarised): 9 s each on 4 vCPUs (Intel Xeon).", "PBEsol+U search for the lowest filling of the orbitals (6 atoms, 32 k-points, spin-polarised, light settings): 20 s on 4 vCPUs (Intel Xeon).", "Together these used 75 vCPU-minutes."]}}